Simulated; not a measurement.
{"formula": "ScNi6Cu6", "space_group": "Immm", "property": "plasma frequency and Fermi velocity", "method": {"name": "r²SCAN", "program": "The DFT code and BoltzTraP2 26.3.1", "known_error": "In our tests on 28 metals, its plasma frequencies missed the measured ones by 13% in the median and were mostly too high, most of all in the magnets Fe and FeSn, at 1.7 and 2.6 times the measured."}, "notes": ["BoltzTraP2 interpolated the bands from 1462 irreducible k-points. The sums over the Fermi surface are at 300 K, without spin–orbit coupling. The plasma frequency is Drude's, unscreened. All electrons are taken to have one mean free path λ, which isn't calculated. Correlations that make electrons heavier are left out."], "structure": {"cell": {"a": 4.646, "b": 8.154, "c": 8.158}, "sites": [["Sc", "2a", 0, 0, 0], ["Ni", "4j", 0.5, 0, 0.2181], ["Ni", "8k", 0.25, 0.25, 0.25], ["Cu", "4g", 0, 0.3527, 0], ["Cu", "4h", 0, 0.2867, 0.5], ["Cu", "4i", 0, 0, 0.3492]], "relaxed_in": "r²SCAN", "starting_structure": "a calculated one from the Alexandria database"}, "values": {"plasma_frequency_eV": 4.07, "rms_fermi_velocity_1e5_m_per_s": 3.6, "resistivity_times_mean_free_path_1e-16_ohm_m2": 11.2, "lowest_plasma_frequency_eV": 3.45, "highest_plasma_frequency_eV": 4.48, "resistivity_times_mean_free_path_along_best_axis_1e-16_ohm_m2": 9.15, "resistivity_times_mean_free_path_along_worst_axis_1e-16_ohm_m2": 16.1}, "ground_state": {"method": "r²SCAN", "program": "dft", "energy_above_hull_meV_per_atom": 63, "magnetic_order": "none"}, "notes_on_the_results": {"notes": ["The plasma frequency is 4.48 eV along a, 4.21 along b and 3.45 along c, with a root mean square of 4.07. On their own k-mesh, these sums have 0.58 states per eV and atom at the Fermi level.", "The resistivity times λ is 9.15 × 10⁻¹⁶ Ω m² along a, 10.5 along b and 16.1 along c, with a harmonic mean of 11.2."]}, "run_times": {"this_property": ["r²SCAN single point with band energies, 9 runs (13 atoms, 320 k-points): from 6 s (bands at 89 k-points) to 33 s (bands at 320 k-points) on 16 vCPUs, summing to 4.0 min.", "BoltzTraP2, band interpolation and Boltzmann transport, 4 runs (13 atoms, 11 bands): from 3 s (89 irreducible k-points) to 12 s (1,462 irreducible k-points) on 4 vCPUs (AMD EPYC), summing to 25 s.", "Together these used 65 vCPU-minutes."]}}